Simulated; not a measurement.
{"formula": "Ba2Sr3Bi3", "space_group": "P6_3/mcm", "property": "electric field gradients and quadrupole couplings", "method": {"name": "r²SCAN+rVV10", "program": "dft", "known_error": "In our tests on 74 crystals, none a known magnet or with a U, 83 quadrupole couplings lay typically 10% from the measured ones, but small ones can be far off, and in four salts with nearly degenerate d orbitals Fe's Mössbauer splittings were mostly 1.6 to 3 times too large."}, "notes": ["The gradients are for atoms at rest. Vzz is the tensor's principal value of largest size. A coupling is the size of eQVzz/h, for the isotope's tabulated quadrupole moment Q (Stone, IAEA, INDC(NDS)-0833, 2021, and for Bi arXiv:2503.19488). The gradients are calculated with harder PAW data than usual, which can change the gradients at elements other than Bi by about a tenth.", "Spin–orbit coupling is left out, which can move the gradients at and beside Bi. In our tests it moved some heavy elements' by next to nothing, and Bi's in Bi₂Se₃ by over half.", "The gradients are those of the magnetic state, whose order, uneven filling of the orbitals or slight distortion can give a site a gradient or an asymmetry that the structure's symmetry forbids. Where it makes a site's atoms differ, the largest is given. An NQR line leaves out the hyperfine field of that order, which would split it."], "caution": "Some of these results are doubtful; see the notes after them.", "values": {"sites": {"Ba": {"Vzz_1e21_V_per_m2": 5.76, "asymmetry": 0.0, "isotope": "137Ba", "quadrupole_coupling_size_MHz": 32.9, "highest_NQR_line_MHz": 16.4}, "Sr": {"Vzz_1e21_V_per_m2": -5.56, "asymmetry": 0.45, "isotope": "87Sr", "quadrupole_coupling_size_MHz": 41.0, "highest_NQR_line_MHz": 6.72}, "Bi": {"Vzz_1e21_V_per_m2": 15.6, "asymmetry": 0.95, "Vzz_axis": "along c", "isotope": "209Bi", "quadrupole_coupling_size_MHz": 159, "highest_NQR_line_MHz": 24.5}}}, "structure": {"cell": {"a": 9.885, "c": 7.716}, "sites": [["Ba", "4d", "1/3", "2/3", 0], ["Sr", "6g", 0.2523, 0, 0.25], ["Bi", "6g", 0.6147, 0, 0.25]], "relaxed_in": "r²SCAN+rVV10", "starting_structure": "a calculated one, made by putting other elements into a structure from the Materials Project or the Crystallography Open Database and relaxing it with the learned potential PET-OMat"}, "ground_state": {"method": "r²SCAN+rVV10", "program": "dft", "energy_above_hull_meV_per_atom": 17, "magnetic_order": "ferromagnetic", "kind_of_order_is_decided_in_this_method": false}, "notes_on_the_results": {"notes": ["By Löwdin's projections, Bi's p orbital along the axis of Vzz holds 1.29 electrons, and the two across it 1.32 each on average. These counts move charge from anions to cations, so they compare only between sites with like neighbours, and to about 0.03 electron. In our tests an imbalance of under 0.2 electron followed the gradient poorly.", "At Ba and Sr, a coarser mesh of k-points may change the gradient by up to a quarter, or by 0.04 × 10²¹ V/m² where it is small.", "Where the asymmetry is near 1, Vzz's sign and axis say little.", "The remaining notes are on the crystal's structure and ground state.", "The magnetic order is undecided, since a rougher run with opposed spins, which are slight within the atomic spheres, ended near or below parallel spins and wasn't followed up. DFT often gives a metal weak moments that the real one lacks, so this one's may not be real."]}, "run_times": {"this_property": ["r²SCAN+rVV10 single point with electric field gradients, 2 runs (16 atoms, spin-polarised, 800 eV cutoff): 2.9 min (175 k-points) and 3.8 min (441 k-points) on 16 vCPUs (AMD EPYC).", "r²SCAN+rVV10 single point (16 atoms, 175 k-points, spin-polarised): 56 s on 16 vCPUs (AMD EPYC).", "Together these used 2.0 vCPU-hours."]}}